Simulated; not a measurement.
{"formula": "CaZrO3", "space_group": "Pnma", "property": "the elastic constants, and the bulk, shear and Young's moduli", "method": {"name": "small strains, starting from the crystal as relaxed in PBEsol", "program": "our DFT code", "run_in": "PBEsol", "as_run": ["Our DFT code strained the relaxed crystal, in PBEsol."], "in_general": "The cell is strained slightly along each independent direction, its atoms are relaxed, and the elastic constants are read from the stresses, in the ground state's own method and magnetic order. The moduli are Hill's means for a dense polycrystal at 0 K. They say how a perfect crystal gives at first, and nothing of when it yields or breaks. Our DFT code, VASP or ABINIT gives the forces and stresses, and our own scripts fit the constants to them. Outside our DFT code they also relax the atoms, and they correct VASP's stress for its cutoff."}, "notes": ["Our DFT code strained the relaxed crystal, in PBEsol."], "values": {"bulk_modulus_in_GPa": 160, "shear_modulus_in_GPa": 90, "Young's_modulus_in_GPa": 228}, "structure": {"cell": {"a": 5.746, "b": 7.973, "c": 5.551}, "sites": [["Ca", "4c", 0.052, 0.25, 0.4859], ["Zr", "4a", 0, 0, 0], ["O", "4c", 0.4576, 0.25, 0.6092], ["O", "8d", 0.1999, 0.5581, 0.6973]], "relaxed_in": "PBEsol", "starting_structure": "a measured one from the Crystallography Open Database"}, "notes_on_the_results": {"notes": ["Elastic constants in GPa (atoms relaxed under strains of about 1%, x along a and y in the plane of a and b): C₁₁ = 305, C₁₂ = 89.3, C₁₃ = 117, C₂₂ = 286, C₂₃ = 89.5, C₃₃ = 262, C₄₄ = 81.0, C₅₅ = 94.8, C₆₆ = 92.4.", "A polycrystal, by Hill's mean: bulk modulus 160 GPa, shear modulus 90.3 GPa, Young's modulus 228 GPa, Poisson's ratio 0.26."]}, "run_times": {"this_calculation": ["Our DFT code, PBEsol relaxation in a fixed cell for the elastic constants, 6 runs (20 atoms, 72 k-points): from 9 s (3 steps) to 17 s (4 steps) on 16 vCPUs, summing to 74 s.", "Our DFT code, PBEsol relaxation in a fixed cell for the elastic constants (20 atoms, 72 k-points, 2 steps): 9 s on 4 vCPUs (AMD EPYC).", "Together these used 20 vCPU-minutes."]}}